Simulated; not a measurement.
{"formula": "PSe3Cl", "space_group": "P2_1", "property": "Bader charges", "method": {"name": "r²SCAN+rVV10, with Bader's analysis of the density", "program": "our DFT code", "known_error": "In our tests on over 100 crystals, our DFT code's and VASP's mean charges of an element differed by 0.01 e in the median, and by about 0.3 e at most, in perchlorates, where our DFT code's match a calculation with all the electrons."}, "notes": ["Sites are numbered by element in the order of the structure's list, and are given only where an element's atoms differ by 0.05 e or more.", "A Bader charge is not an oxidation state: in a salt it's usually smaller, and in an alloy it also counts how the atoms share the space.", "Our own script averages the atoms' charges, and gives any maximum of the density on a bond between two like atoms of a non-metal or metalloid to those atoms.", "The remaining notes are on the crystal's structure and ground state.", "The gap in r²SCAN+rVV10 is typically 20 to 30% too narrow, by our tests."], "values": {"mean_charges_e": {"P": 0.89, "Se": -0.11, "Cl": -0.56}, "charges_of_unlike_sites_e": {"Se1": -0.03, "Se2": -0.03, "Se3": -0.28}, "mean_basin_volumes_Å3": {"P": 13.9, "Se": 34.3, "Cl": 29.3}}, "structure": {"cell": {"a": 6.958, "b": 6.286, "c": 6.805, "beta": 99.37}, "sites": [["P", "2a", 0.2333, 0, 0.1871], ["Se", "2a", 0.1578, 0.8652, 0.8787], ["Se", "2a", 0.1843, 0.3533, 0.1996], ["Se", "2a", 0.4744, 0.4362, 0.7196], ["Cl", "2a", 0.0361, 0.8725, 0.3495]], "relaxed_in": "r²SCAN+rVV10", "starting_structure": "a calculated one from the Alexandria database"}, "ground_state": {"method": "r²SCAN+rVV10", "program": "our DFT code", "energy_above_hull_meV_per_atom": 29, "magnetic_order": "none"}, "run_times": {"this_property": ["Our DFT code, r²SCAN+rVV10 single point with Bader charges (10 atoms, 126 k-points): 24 s on 4 vCPUs (AMD EPYC)."]}}